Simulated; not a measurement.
{"formula": "SrPdUO6", "space_group": "P-31c", "property": "spin–orbit splittings at the band edges", "method": {"name": "r²SCAN with spin–orbit coupling", "program": "dft", "known_error": "In our tests on 11 semiconductors with no atom heavier than tellurium, r²SCAN's split-off energies were typically 5% under the measured ones (in Carrier and Wei, arXiv:cond-mat/0403409), while its gaps are usually too narrow, and its spin splittings have had only one test against measurement (Sakano et al., arXiv:1205.3005)."}, "notes": ["The bands, and so the gap, were made self-consistent with spin–orbit coupling, with no atom moved.", "The crystal has an inversion, which with time reversal keeps every level twofold, so no band's spins are split.", "The remaining notes are on the crystal's structure and ground state.", "Where empty 5f levels set the gap, that in r²SCAN can be far narrower than a hybrid functional's, and we haven't tested it against measurement.", "With spin–orbit coupling a gap in r²SCAN is usually too narrow, so it needn't be nearer the real one than the gap without."], "structure": {"cell": {"a": 5.368, "c": 10.881}, "sites": [["Sr", "2b", 0, 0, 0], ["Pd", "2c", "1/3", "2/3", 0.25], ["U", "2d", "2/3", "1/3", 0.25], ["O", "12i", 0.0105, 0.3682, 0.1472]], "relaxed_in": "r²SCAN", "starting_structure": "a calculated one from the Alexandria database"}, "values": {"r²SCAN_gap_without_the_coupling_eV": 1.73, "r²SCAN_gap_with_the_coupling_eV": 1.43, "valence_top_at": "Γ", "conduction_bottom_at": "Γ", "valence_spin_splitting_meV": 0, "valence_spin_splitting_coefficient_α_eV_Å": 0, "conduction_spin_splitting_meV": 0, "conduction_spin_splitting_coefficient_α_eV_Å": 0}, "ground_state": {"method": "r²SCAN", "program": "dft", "energy_above_hull_meV_per_atom": 60, "magnetic_order": "none"}, "notes_on_the_results": {"notes": ["Without the coupling, neither edge is a threefold level that lies clear of the other bands, so no split-off energy is given."]}, "run_times": {"this_property": ["r²SCAN+SOC single point with band energies (18 atoms, 48 k-points, with a search for the band edges over many further k-points): 20 s on 16 vCPUs (Intel Xeon)."]}}